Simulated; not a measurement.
{"material": "Ba₀.₅Pb₀.₅Sn₀.₅Ge₀.₅O₃/LaInO₃ on LaScO₃(001)", "family": "junctions of perovskite oxides", "design": {"substrate": "LaScO3", "face": "001", "first": "Ba0.5Pb0.5Sn0.5Ge0.5O3", "second": "LaInO3"}, "junction": "Ba₀.₅Pb₀.₅Sn₀.₅Ge₀.₅O₃/LaInO₃ on LaScO₃(001)", "structure": "perovskite", "substrate": "LaScO₃", "face": "(001)", "method": {"program": "dft", "version": "0.2.0 for most permittivities and relaxations of superlattices", "settings": "PAW at 520 eV. Each layer is relaxed in r²SCAN as a strained bulk crystal. Its band edges are those of a dielectric-dependent hybrid, which is PBE0 with its share of exact exchange set once to the inverse of the layer's electronic permittivity in r²SCAN. r²SCAN adds the shifts from a finer k-mesh and from spin–orbit coupling. The potentials at the atoms of an r²SCAN superlattice line up the two layers, whose middles are held while the interfaces relax, and the barriers are the mean of its two interfaces'."}, "check_against_measurements": {"summary": "The barrier for holes was compared with five measured junctions (Schafranek et al., 2011; Treske et al., 2015; Baniecki et al., 2017; Kim et al., 2019; Hoffmann et al., 2026), which are too few for a verdict. Two of the five are photoemission values that their authors think 0.3 and 0.4 eV too small, and two more junctions were left out since laboratories disagree. Its mean error was 0.58 eV in a value, more than the measured values' mean size of 0.34 eV, and 0.43 eV in a change between two junctions, which beats predicting no change (0.73 eV) only through one of the five. Two barriers calculated as 1.1 eV were measured as 0.16 and 0.30 eV, and one calculated as −0.54 eV as 0.15 eV. HSE06, which hadn't been chosen beforehand, did better on the same five, with 0.37 eV in a value and 0.16 eV in a change. The barrier for electrons did worse than predicting no change, with a mean error of 1.2 eV on six junctions, whose values were derived from valence offsets and gaps, or from tunnelling fits that their authors call underestimates (Kim et al., 2017 and 2019; Cho et al., 2021). Alloys and the gaps are unchecked.", "properties": {"barrier for holes": {"bar": "missed, with too few cases, an error in a change of 0.43 eV, against a bar of 0.35 and 0.73 for predicting no change, and an error in a value of 0.58 eV, against a bar of 0.17", "least_change_taken_as_resolved": "0.75 eV"}}, "failed": {"barrier for electrons": "an error in a change of 0.83 eV, against a bar of 0.13 and 0.27 for predicting no change"}}, "warnings": "An alloy is one small ordered cell, the interfaces are undoped, and the atoms don't vibrate. Whether a layer could be grown, or would relax its strain, separate or take another structure, is untested. Each bulk layer keeps a centre of inversion, so a ferroelectric is calculated unpolarised. The superlattice's free planes can polarise. In five junctions with a titanate, barring their moves in the plane changed the r²SCAN line-up by up to 0.05 eV. Relaxed in the DFT code's r²SCAN, eleven alloys' lattice constants lay from 0.1% below to 0.8% above the interpolated ones, so an alloy's strains can be out by that much. Two B cations in equal amounts are in rock-salt order, whose gap may be far from a random alloy's. The layers share an AO plane at one interface and a BO₂ plane at the other, and the barriers are the mean of the two. Those planes leave no charge even where the cations' valences differ, so any electron gas is left out.", "definitions": "The barrier for electrons is the second layer's conduction edge less the first's, and that for holes is the first's valence edge less the second's. Of the four methods, the last is the result, and the only one that the check against measurements speaks of. The substrate only sets the lattice in the plane. Strain is positive under tension, against a lattice that in an alloy is interpolated linearly between calculated ones.", "barriers_from_the_first_layer_into_the_second_eV": {"r²SCAN": {"electrons": 3.074, "holes": -0.409}, "HSE06": {"electrons": 3.104, "holes": -0.377}, "dielectric-dependent hybrid": {"electrons": 3.234, "holes": -0.208}, "that hybrid with spin–orbit coupling": {"electrons": 3.249, "holes": -0.227}}, "calculated_alignment": "staggered (type II)", "layers": [{"material": "Ba₀.₅Pb₀.₅Sn₀.₅Ge₀.₅O₃", "is_an_ordered_model_of_an_alloy": true, "strains_along_the_cell_vectors_in_the_plane_percent": [1.59, 1.59], "principal_strains_in_the_plane_percent": [1.59, 1.59], "strain_along_the_growth_percent": -1.45, "mean_bonds_A": {"Sn–O": 2.081, "Ge–O": 1.933}, "mean_B_O_B_angles_degrees": {"in the plane": 178.6, "across the plane": 176.6}, "electronic_permittivity_r2scan": 5.24, "share_of_exact_exchange": 0.191, "orbitals_of_the_edges_r2scan": {"valence": {"O 2p": 0.978, "Pb 6s": 0.019}, "conduction": {"O 2s": 0.213, "O 2p": 0.038, "Sn 5s": 0.412, "Ge 4s": 0.321, "Pb 6s": 0.01}}, "gap_eV": {"r²SCAN": 0.894, "HSE06": 1.665, "dielectric-dependent hybrid": 1.856, "that hybrid with spin–orbit coupling": 1.86}, "structure_before_relaxing_A": {"symbols": ["O", "O", "O", "O", "O", "O", "O", "O", "O", "O", "O", "O", "Sn", "Ge", "Ge", "Sn", "Ba", "Pb", "Ba", "Pb"], "cell": [[5.733, 0.0, 0.0], [0.0, 5.733, 0.0], [0.0, 0.0, 7.905588]], "positions": [[1.289925, 1.576575, -0.197625], [4.156425, 1.289925, 0.197625], [1.576575, 4.443075, -0.197625], [4.443075, 4.156425, 0.197625], [0.286671, 0.0, 1.976397], [2.579829, 2.8665, 1.976397], [1.289925, 1.576575, 4.150419], [4.156425, 1.289925, 3.755169], [1.576575, 4.443075, 4.150419], [4.443075, 4.156425, 3.755169], [-0.286671, 0.0, 5.929191], [3.153171, 2.8665, 5.929191], [0.0, 0.0, 0.0], [2.8665, 2.8665, 0.0], [0.0, 0.0, 3.952794], [2.8665, 2.8665, 3.952794], [2.8665, 0.0, 1.976397], [0.0, 2.8665, 1.976397], [2.8665, 0.0, 5.929191], [0.0, 2.8665, 5.929191]]}, "structure_after_relaxing_A": {"symbols": ["O", "O", "O", "O", "O", "O", "O", "O", "O", "O", "O", "O", "Sn", "Ge", "Ge", "Sn", "Ba", "Pb", "Ba", "Pb"], "cell": [[5.733, 0.0, 0.0], [0.0, 5.733, 0.0], [0.017606, -0.013801, 7.865432]], "positions": [[1.488316, 1.479015, 7.858244], [4.263958, 1.494447, 0.02833], [1.486648, 4.224752, 7.837102], [4.26229, 4.240185, 0.007189], [0.028256, -0.052059, 2.050506], [2.812137, 2.882845, 1.882321], [1.382141, 1.38943, 3.93053], [4.369418, 1.390395, 3.905269], [1.381187, 4.328805, 3.960163], [4.368464, 4.32977, 3.934902], [5.72235, 0.038259, 5.814927], [2.938469, 2.836354, 5.983112], [-0.0, 0.0, 0.0], [2.8665, 2.8665, -0.0], [0.008803, -0.0069, 3.932716], [2.875303, 2.8596, 3.932716], [2.874721, -0.000177, 1.96648], [0.045739, 2.89779, 1.966394], [2.875885, -0.013623, 5.898953], [-0.028133, 2.82141, 5.899038]]}}, {"material": "LaInO₃", "is_an_ordered_model_of_an_alloy": false, "strains_along_the_cell_vectors_in_the_plane_percent": [-1.82, -1.82], "principal_strains_in_the_plane_percent": [-1.82, -1.82], "strain_along_the_growth_percent": 2.03, "mean_bonds_A": {"In–O": 2.156}, "mean_B_O_B_angles_degrees": {"in the plane": 144.2, "across the plane": 145.0}, "electronic_permittivity_r2scan": 4.46, "share_of_exact_exchange": 0.224, "orbitals_of_the_edges_r2scan": {"valence": {"O 2p": 0.93, "In 4d": 0.059, "La 4f": 0.008}, "conduction": {"O 2s": 0.252, "O 2p": 0.154, "In 5s": 0.334, "La 5s": 0.022, "La 6s": 0.224, "La 4f": 0.01}}, "gap_eV": {"r²SCAN": 3.559, "HSE06": 4.392, "dielectric-dependent hybrid": 4.882, "that hybrid with spin–orbit coupling": 4.882}, "structure_before_relaxing_A": {"symbols": ["O", "O", "O", "O", "O", "O", "O", "O", "O", "O", "O", "O", "In", "In", "In", "In", "La", "La", "La", "La"], "cell": [[5.733, 0.0, 0.0], [0.0, 5.733, 0.0], [0.0, 0.0, 8.348265]], "positions": [[1.289925, 1.576575, -0.208722], [4.156425, 1.289925, 0.208722], [1.576575, 4.443075, -0.208722], [4.443075, 4.156425, 0.208722], [0.286629, 0.0, 2.087066], [2.579871, 2.8665, 2.087066], [1.289925, 1.576575, 4.382854], [4.156425, 1.289925, 3.965411], [1.576575, 4.443075, 4.382854], [4.443075, 4.156425, 3.965411], [-0.286629, 0.0, 6.261198], [3.153129, 2.8665, 6.261198], [0.0, 0.0, 0.0], [2.8665, 2.8665, 0.0], [0.0, 0.0, 4.174132], [2.8665, 2.8665, 4.174132], [2.8665, 0.0, 2.087066], [0.0, 2.8665, 2.087066], [2.8665, 0.0, 6.261198], [0.0, 2.8665, 6.261198]]}, "structure_after_relaxing_A": {"symbols": ["O", "O", "O", "O", "O", "O", "O", "O", "O", "O", "O", "O", "In", "In", "In", "In", "La", "La", "La", "La"], "cell": [[5.733, 0.0, 0.0], [0.0, 5.733, 0.0], [0.0, 0.0, 8.425013]], "positions": [[1.143131, 1.720046, 7.911903], [4.009631, 1.146454, 0.51311], [1.723369, 4.586546, 7.911903], [4.589869, 4.012954, 0.51311], [0.626229, 0.220762, 2.106253], [2.240271, 3.087262, 2.106253], [1.143131, 1.720046, 4.725616], [4.009631, 1.146454, 3.699396], [1.723369, 4.586546, 4.725616], [4.589869, 4.012954, 3.699396], [5.106771, -0.220762, 6.318759], [3.492729, 2.645738, 6.318759], [0.0, -0.0, -0.0], [2.8665, 2.8665, -0.0], [0.0, -0.0, 4.212506], [2.8665, 2.8665, 4.212506], [2.945936, -0.262925, 2.106253], [-0.079436, 2.603575, 2.106253], [2.787064, 0.262925, 6.318759], [0.079436, 3.129425, 6.318759]]}}], "superlattice": {"thicknesses_A": {"Ba₀.₅Pb₀.₅Sn₀.₅Ge₀.₅O₃": 21.6, "LaInO₃": 27.4}, "atoms_held": [1, 3, 6, 8, 11, 14, 17, 20, 23, 26, 29, 31, 34, 36, 39, 42, 45, 48, 51, 53, 56, 59, 63, 66, 70, 73, 76, 79, 82, 85, 89, 92, 95, 98, 102, 105, 108, 111, 115, 118], "structure_before_relaxing_A": {"symbols": ["O", "O", "O", "O", "O", "O", "O", "O", "O", "O", "O", "O", "O", "O", "O", "O", "O", "O", "O", "O", "O", "O", "O", "O", "O", "O", "O", "O", "O", "O", "O", "O", "O", "Sn", "Sn", "Sn", "Ge", "Ge", "Ge", "Ge", "Ge", "Sn", "Sn", "Sn", "Ba", "Ba", "Ba", "Pb", "Pb", "Pb", "Ba", "Ba", "Pb", "Pb", "Pb", "O", "O", "O", "O", "O", "O", "O", "O", "O", "O", "O", "O", "O", "O", "O", "O", "O", "O", "O", "O", "O", "O", "O", "O", "O", "O", "O", "O", "O", "O", "O", "O", "O", "O", "O", "O", "O", "O", "O", "In", "In", "In", "In", "In", "In", "In", "In", "In", "In", "In", "In", "In", "La", "La", "La", "La", "La", "La", "La", "La", "La", "La", "La", "La", "La"], "cell": [[5.733, 0.0, 0.0], [0.0, 5.733, 0.0], [0.048416, -0.037953, 49.01123]], "positions": [[1.519127, 1.454863, 49.004042], [1.488316, 1.479015, 7.858244], [1.505922, 1.465214, 15.723676], [4.281564, 1.480646, 7.893762], [4.29917, 1.466845, 15.759194], [1.517459, 4.2006, 48.9829], [1.486648, 4.224752, 7.837102], [1.504254, 4.210951, 15.702534], [4.279896, 4.226384, 7.872621], [4.297502, 4.212583, 15.738053], [0.028256, 5.680941, 2.050506], [0.045862, 5.66714, 9.915938], [0.063468, 5.653339, 17.78137], [2.812137, 2.882845, 1.882321], [2.829743, 2.869044, 9.747753], [2.847349, 2.855243, 17.613185], [1.382141, 1.38943, 3.93053], [1.399747, 1.375629, 11.795962], [1.417353, 1.361828, 19.661394], [4.369418, 1.390395, 3.905269], [4.387024, 1.376594, 11.770701], [4.40463, 1.362793, 19.636133], [1.381187, 4.328805, 3.960163], [1.398793, 4.315004, 11.825595], [1.416399, 4.301203, 19.691027], [4.368464, 4.32977, 3.934902], [4.38607, 4.315969, 11.800334], [4.403676, 4.302168, 19.665766], [5.72235, 0.038259, 5.814927], [5.739956, 0.024458, 13.680359], [2.938469, 2.836354, 5.983112], [2.956075, 2.822553, 13.848544], [2.973681, 2.808752, 21.713976], [0.0, -0.0, -0.0], [0.017606, 5.719199, 7.865432], [0.035212, 5.705398, 15.730864], [2.884106, 2.852699, 7.865432], [2.901712, 2.838898, 15.730864], [0.008803, 5.7261, 3.932716], [0.026409, 5.712299, 11.798148], [0.044015, 5.698498, 19.66358], [2.875303, 2.8596, 3.932716], [2.892909, 2.845799, 11.798148], [2.910515, 2.831998, 19.66358], [2.874721, -0.000177, 1.96648], [2.892327, 5.719022, 9.831912], [2.909933, 5.705221, 17.697344], [0.045739, 2.89779, 1.966394], [0.063345, 2.883989, 9.831826], [0.080951, 2.870188, 17.697258], [2.875885, 5.719377, 5.898953], [2.893491, 5.705576, 13.764385], [5.704867, 2.82141, 5.899038], [5.722473, 2.807609, 13.76447], [5.740079, 2.793808, 21.629902], [1.191547, 1.682093, 23.223082], [1.191547, 1.682093, 31.648095], [1.191547, 1.682093, 40.073108], [4.058048, 1.108501, 24.249302], [4.058048, 1.108501, 32.674315], [4.058048, 1.108501, 41.099328], [4.009631, 1.146454, 0.51311], [1.771785, 4.548593, 23.223082], [1.771785, 4.548593, 31.648095], [1.771785, 4.548593, 40.073108], [4.638286, 3.975001, 24.249302], [4.638286, 3.975001, 32.674315], [4.638286, 3.975001, 41.099328], [4.589869, 4.012954, 0.51311], [0.674645, 0.182809, 25.842445], [0.674645, 0.182809, 34.267458], [0.674645, 0.182809, 42.692471], [2.288688, 3.049309, 25.842445], [2.288688, 3.049309, 34.267458], [2.288688, 3.049309, 42.692471], [1.191547, 1.682093, 28.461808], [1.191547, 1.682093, 36.886821], [1.191547, 1.682093, 45.311834], [4.058048, 1.108501, 27.435588], [4.058048, 1.108501, 35.860601], [4.058048, 1.108501, 44.285614], [1.771785, 4.548593, 28.461808], [1.771785, 4.548593, 36.886821], [1.771785, 4.548593, 45.311834], [4.638286, 3.975001, 27.435588], [4.638286, 3.975001, 35.860601], [4.638286, 3.975001, 44.285614], [5.155188, 5.474285, 21.629938], [5.155188, 5.474285, 30.054951], [5.155188, 5.474285, 38.479964], [5.155188, 5.474285, 46.904977], [3.541146, 2.607785, 30.054951], [3.541146, 2.607785, 38.479964], [3.541146, 2.607785, 46.904977], [0.048416, 5.695047, 23.736192], [0.048416, 5.695047, 32.161205], [0.048416, 5.695047, 40.586218], [2.914916, 2.828547, 23.736192], [2.914916, 2.828547, 32.161205], [2.914916, 2.828547, 40.586218], [2.8665, 2.8665, 0.0], [0.048416, 5.695047, 27.948698], [0.048416, 5.695047, 36.373711], [0.048416, 5.695047, 44.798724], [2.914916, 2.828547, 27.948698], [2.914916, 2.828547, 36.373711], [2.914916, 2.828547, 44.798724], [2.994352, 5.432122, 25.842445], [2.994352, 5.432122, 34.267458], [2.994352, 5.432122, 42.692471], [5.70198, 2.565622, 25.842445], [5.70198, 2.565622, 34.267458], [5.70198, 2.565622, 42.692471], [2.83548, 0.224972, 21.629938], [2.83548, 0.224972, 30.054951], [2.83548, 0.224972, 38.479964], [2.83548, 0.224972, 46.904977], [0.127852, 3.091472, 30.054951], [0.127852, 3.091472, 38.479964], [0.127852, 3.091472, 46.904977]]}, "structure_after_relaxing_A": {"symbols": ["O", "O", "O", "O", "O", "O", "O", "O", "O", "O", "O", "O", "O", "O", "O", "O", "O", "O", "O", "O", "O", "O", "O", "O", "O", "O", "O", "O", "O", "O", "O", "O", "O", "Sn", "Sn", "Sn", "Ge", "Ge", "Ge", "Ge", "Ge", "Sn", "Sn", "Sn", "Ba", "Ba", "Ba", "Pb", "Pb", "Pb", "Ba", "Ba", "Pb", "Pb", "Pb", "O", "O", "O", "O", "O", "O", "O", "O", "O", "O", "O", "O", "O", "O", "O", "O", "O", "O", "O", "O", "O", "O", "O", "O", "O", "O", "O", "O", "O", "O", "O", "O", "O", "O", "O", "O", "O", "O", "O", "In", "In", "In", "In", "In", "In", "In", "In", "In", "In", "In", "In", "In", "La", "La", "La", "La", "La", "La", "La", "La", "La", "La", "La", "La", "La"], "cell": [[5.733, 0.0, 0.0], [0.0, 5.733, 0.0], [0.048416, -0.037953, 49.01123]], "positions": [[1.256689, 1.555578, 48.455998], [1.488316, 1.479015, 7.858244], [1.497055, 1.480887, 15.702455], [4.281564, 1.480646, 7.893762], [4.324138, 1.490659, 15.822888], [1.6897, 4.53914, 48.490139], [1.486648, 4.224752, 7.837102], [1.511798, 4.237742, 15.643805], [4.279896, 4.226384, 7.872621], [4.282324, 4.223169, 15.750645], [0.161398, 5.615562, 2.034684], [0.045862, 5.66714, 9.915938], [0.142121, 5.754028, 17.793503], [2.624545, 2.868381, 1.976022], [2.829743, 2.869044, 9.747753], [2.850517, 2.898562, 17.608233], [1.403236, 1.314796, 4.043668], [1.399747, 1.375629, 11.795962], [1.457267, 1.358987, 19.848402], [4.366704, 1.335067, 3.887465], [4.387024, 1.376594, 11.770701], [4.410717, 1.456354, 19.433554], [1.334681, 4.277072, 4.042046], [1.398793, 4.315004, 11.825595], [1.451582, 4.440711, 19.906398], [4.368019, 4.284003, 3.859439], [4.38607, 4.315969, 11.800334], [4.270655, 4.46492, 19.646826], [5.662777, -0.108287, 5.831385], [5.739956, 0.024458, 13.680359], [2.958572, 2.851842, 5.992688], [2.956075, 2.822553, 13.848544], [3.187539, 2.625583, 21.629485], [-0.020435, 0.023481, -0.108479], [0.017606, 5.719199, 7.865432], [0.031356, 5.677039, 15.735394], [2.884106, 2.852699, 7.865432], [2.834526, 2.86746, 15.726201], [0.033914, 5.753328, 3.93894], [0.026409, 5.712299, 11.798148], [-0.018128, 5.711153, 19.693736], [2.851264, 2.822898, 3.960637], [2.892909, 2.845799, 11.798148], [2.877213, 2.901385, 19.663368], [2.88467, -0.037614, 1.981693], [2.892327, 5.719022, 9.831912], [2.863671, 5.732756, 17.701312], [0.007054, 3.025262, 2.106006], [0.063345, 2.883989, 9.831826], [-0.147566, 2.697076, 17.646922], [2.885608, 5.713966, 5.910845], [2.893491, 5.705576, 13.764385], [5.714516, 2.956634, 5.923573], [5.722473, 2.807609, 13.76447], [5.759248, 2.691793, 21.669718], [1.103879, 1.725101, 23.464455], [1.191547, 1.682093, 31.648095], [1.191991, 1.685654, 40.064175], [4.03085, 1.045525, 24.0648], [4.058048, 1.108501, 32.674315], [4.063429, 1.113879, 41.086603], [4.031311, 1.083976, -0.024004], [1.931779, 4.680224, 23.360012], [1.771785, 4.548593, 31.648095], [1.776214, 4.552635, 40.066354], [4.629432, 3.955415, 24.207266], [4.638286, 3.975001, 32.674315], [4.640644, 3.977994, 41.081546], [4.701255, 4.004972, 0.097623], [0.655139, 0.140845, 25.85603], [0.674645, 0.182809, 34.267458], [0.680888, 0.186418, 42.648964], [2.303641, 3.04185, 25.863531], [2.288688, 3.049309, 34.267458], [2.289929, 3.048195, 42.645958], [1.203432, 1.665374, 28.461565], [1.191547, 1.682093, 36.886821], [1.176981, 1.692624, 45.240414], [4.069682, 1.11279, 27.386938], [4.058048, 1.108501, 35.860601], [4.045352, 1.082049, 44.284761], [1.764367, 4.530042, 28.483078], [1.771785, 4.548593, 36.886821], [1.789009, 4.558994, 45.232167], [4.642417, 3.966215, 27.417078], [4.638286, 3.975001, 35.860601], [4.652587, 3.963147, 44.258404], [5.427367, 5.91205, 21.522154], [5.149906, 5.470893, 30.05381], [5.155188, 5.474285, 38.479964], [5.26494, 5.505519, 46.841844], [3.549165, 2.598641, 30.05565], [3.541146, 2.607785, 38.479964], [3.47339, 2.677521, 46.79121], [0.092339, 5.618614, 23.741972], [0.048416, 5.695047, 32.161205], [0.048781, 5.696914, 40.563676], [2.868892, 2.812311, 23.772604], [2.914916, 2.828547, 32.161205], [2.919796, 2.830139, 40.561915], [2.918951, 2.89177, -0.11933], [0.04389, 5.682861, 27.947059], [0.048416, 5.695047, 36.373711], [0.073165, 5.686412, 44.731021], [2.927975, 2.825755, 27.952778], [2.914916, 2.828547, 36.373711], [2.898857, 2.828325, 44.722544], [2.996256, 5.429841, 25.793737], [2.994352, 5.432122, 34.267458], [2.997931, 5.430054, 42.661447], [5.715677, 2.536525, 25.814486], [5.70198, 2.565622, 34.267458], [5.706563, 2.563735, 42.661112], [2.911799, 0.103894, 21.640572], [2.830254, 0.219835, 30.051234], [2.83548, 0.224972, 38.479964], [2.879955, 0.222693, 46.821292], [0.13633, 3.087125, 30.043462], [0.127852, 3.091472, 38.479964], [0.096199, 3.058371, 46.858294]]}}, "run_times": ["r²SCAN relaxation of a strained layer in the DFT code, 4 runs (20 atoms): 61 to 79 s each on 16 vCPUs (AMD EPYC, Intel Xeon).", "r²SCAN bands and permittivity of a strained layer in the DFT code, 2 runs (20 atoms): 170 to 197 s each on 16 vCPUs (AMD EPYC, Intel Xeon).", "r²SCAN, HSE06, dielectric-dependent hybrid and spin–orbit levels of a strained layer in the DFT code, 2 runs (20 atoms): 166 to 282 s each on 16 vCPUs (AMD EPYC, Intel Xeon).", "r²SCAN relaxation of the superlattice (120 atoms): 322 s on 16 vCPUs (Intel Xeon)."]}